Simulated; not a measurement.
{"formula": "BeO", "space_group": "P6_3mc", "property": "a dopant's or impurity's charge states, levels and formation energy", "of": {"defect": "La on Be's site"}, "series": ["Guests on Be's site in BeO (P6_3mc)", "La on Be's site in different crystals"], "results": {"r²SCAN": {"method": {"name": "r²SCAN supercell at one k-point, searched from several starting structures in PBEsol, corrected for its size, and set against HSE06's band edges, with the energies of the states that are stable or nearly so from a larger supercell of 224 atoms", "program": "VASP 6.6.1 for the supercells and the alignment of the band edges, and our DFT code for the host's permittivities, gap in HSE06 and competing phases, with our own scripts for the search, the relaxations and the size correction", "known_error": "As it's run here, 16 levels of single donors were 0.12 eV from measured ones on average, or 39% of their mean depth. It gave no value for 4 more, which may be the harder ones. The tests of the method as it's run here weren't blind: the calculation, and our rules for which values count, were refined after results on those cases had been seen, though nothing was fitted to them. With earlier builds and no larger supercell, a blind test missed our pass mark on 20 donors, whose depths were 0.15 eV from measured ones on average (75% of the mean depth). Formation energies were checked only for 8 interstitial 3d metals in Si, and were 0.43 eV (16%) from measured ones on average, and mostly too low.", "formation_energies": "They are VASP's, all raised by 0.02 eV, which is our DFT code's difference from it on single points at a charge of +1, each with its own elements. That is because VASP's PAW files here are lighter. At a charge of −3 the shifted energy still lies about 0.10 eV above our DFT code's."}, "values": {"host_band_gap_in_HSE06_eV": 9.56, "stable_charges": [1, 0], "further_charges_may_be_stable": true, "transition_levels": [{"charges": "+1/0", "above_valence_band_eV": null, "below_conduction_band_eV": null}], "formation_energy_with_fermi_level_at_valence_band_top_eV": {"+2": 2.13, "+1": 1.47, "0": null}, "formation_energy_with_fermi_level_in_mid_gap_eV": 6.26, "growth_for_these_energies": {"favours_the_defect": "most", "chemical_potentials_from_elements_at_0_K_eV": {"La": -0.43, "Be": -0.12}, "in_equilibrium_with": ["solid LaBe₁₃ from the Materials Project", "solid La₂O₃ from the Materials Project"]}, "unpaired_electrons": {"+1": 0, "0": 1}}, "bader_charges": {"method": "Bader's partition of r²SCAN's density in our DFT code, on VASP's structures and spins, in units of e. They are usually much smaller than formal charges.", "doubt": "For this defect, or for many in silicon, our DFT code warned of the partition, or left some electrons in basins without a nucleus. So all these charges may be far off.", "by_the_cell's_charge": {"+1": {"guest": 2.01, "atom_that_it_replaces": 1.76, "nearest_neighbours": [{"element": "O", "count": 4, "mean_charge": -1.63, "in_the_perfect_crystal": -1.76}]}, "0": {"guest": 1.48, "atom_that_it_replaces": 1.76, "nearest_neighbours": [{"element": "Be", "count": 1, "mean_charge": 1.73, "in_the_perfect_crystal": 1.76}, {"element": "O", "count": 4, "mean_charge": -1.67, "in_the_perfect_crystal": -1.76}]}, "−1": {"guest": 1.59, "atom_that_it_replaces": 1.76, "nearest_neighbours": [{"element": "Be", "count": 2, "mean_charge": 1.72, "in_the_perfect_crystal": 1.76}, {"element": "O", "count": 4, "mean_charge": -1.66, "in_the_perfect_crystal": -1.76}]}, "−2": {"guest": 1.06, "atom_that_it_replaces": 1.76, "nearest_neighbours": [{"element": "Be", "count": 3, "mean_charge": 1.69, "in_the_perfect_crystal": 1.76}, {"element": "O", "count": 5, "mean_charge": -1.71, "in_the_perfect_crystal": -1.76}]}, "−3": {"guest": 1.02, "atom_that_it_replaces": 1.76, "nearest_neighbours": [{"element": "Be", "count": 3, "mean_charge": 1.67, "in_the_perfect_crystal": 1.76}, {"element": "O", "count": 4, "mean_charge": -1.7, "in_the_perfect_crystal": -1.76}]}}}, "second_code": {"method": "Our DFT code repeated the stable states in r²SCAN as single points on VASP's structures and spins, with its own PAW files and its own energies of the elements. It then searched each for a lower electronic state, with the spin free and the atoms held. The structures, the band edges, any change in a larger supercell and any hydrogen-like estimate are taken from the first calculation, so those aren't checked.", "formation_energy_from_the_elements_in_mid_gap": {"VASP_eV": 5.92, "dft_eV": 5.94, "difference_as_percent": 0.3}, "search_by_charge": {"+1": "It found no state more than 0.05 eV lower.", "0": "It found no state more than 0.05 eV lower.", "−1": "It found no state more than 0.05 eV lower.", "−2": "It found no state more than 0.05 eV lower.", "−3": "It found no state more than 0.05 eV lower."}}}, "HSE06": {"method": {"name": "HSE06 supercell at one k-point, with the atoms relaxed from where r²SCAN left them after a search in PBEsol, and corrected for its size, with r²SCAN's changes of energy in a larger supercell of 224 atoms", "program": "Our DFT code, after the semilocal runs in VASP 6.6.1, with our own scripts for the search, the relaxations and the size correction", "known_error": "As it's run here, 19 levels of single donors were 0.10 eV from measured ones on average, or 32% of their mean depth. It gave no value for 1 more, which may be the harder ones. The tests of the method as it's run here weren't blind: the calculation, and our rules for which values count, were refined after results on those cases had been seen, though nothing was fitted to them. With an earlier build of VASP, no larger supercell and the atoms held, a blind test missed our pass mark on 20 donors, whose depths were 0.13 eV from measured ones on average (59% of the mean depth)."}, "values": {"host_band_gap_eV": 9.56, "stable_charges": null, "transition_levels": [{"charges": "+1/0", "above_valence_band_eV": null, "below_conduction_band_eV": null}, {"charges": "0/-1", "above_valence_band_eV": null, "below_conduction_band_eV": null}, {"charges": "-1/-2", "above_valence_band_eV": null, "below_conduction_band_eV": null}, {"charges": "-2/-3", "above_valence_band_eV": null, "below_conduction_band_eV": null}]}}, "DD-RSH-CAM": {"method": {"name": "DD-RSH-CAM supercell at one k-point, with the atoms relaxed from where r²SCAN left them after a search in PBEsol, and corrected for its size, with r²SCAN's changes of energy in a larger supercell of 224 atoms", "program": "Our DFT code, after the semilocal runs in VASP 6.6.1, with our own scripts for the search, the relaxations and the size correction", "known_error": "As it's run here, 20 levels of single donors were 0.15 eV from measured ones on average, or 50% of their mean depth, and mostly too deep. The tests of the method as it's run here weren't blind: the calculation, and our rules for which values count, were refined after results on those cases had been seen, though nothing was fitted to them. With an earlier build of VASP, no larger supercell and the atoms held, a blind test missed our pass mark on 17 donors, whose depths were 0.19 eV from measured ones on average (79% of the mean depth)."}, "values": {"host_band_gap_eV": 11.66, "stable_charges": null, "transition_levels": [{"charges": "+2/+1", "above_valence_band_eV": 1.18, "below_conduction_band_eV": 10.49}, {"charges": "+1/0", "above_valence_band_eV": null, "below_conduction_band_eV": null}, {"charges": "0/-1", "above_valence_band_eV": null, "below_conduction_band_eV": null}, {"charges": "-1/-2", "above_valence_band_eV": null, "below_conduction_band_eV": null}, {"charges": "-2/-3", "above_valence_band_eV": null, "below_conduction_band_eV": null}, {"charges": "-3/-5", "above_valence_band_eV": null, "below_conduction_band_eV": null}]}}}, "formation_energy_from_the_elements_in_mid_gap": {"about": "The guest comes from its element at 0 K, and any atom that it replaces returns to its own, so no compound limits their chemical potentials. The Fermi level is in the middle of HSE06's gap, and each method has its own lowest charge there. The elements have r²SCAN's structures and magnetic orders in each method, but for weak moments and moves worth under 0.05 eV, and any change that r²SCAN found in a larger supercell is added in each. Unless it's noted otherwise, the r²SCAN and rev-vdW-DF2 values are VASP's, shifted by our DFT code's difference from it on single points in r²SCAN. The HSE06 value comes from the same code and supercells as its levels, with no dispersion forces. The rev-vdW-DF2 value comes from single points in VASP on r²SCAN's structures and spins, at each charge within 0.5 eV of the lowest in r²SCAN. HSE06's and rev-vdW-DF2's formation energies haven't been checked against measurements. HSE06's value rests on elemental La, and a hybrid is poorly suited to a metal with partly filled d bands.", "r²SCAN": {"program": "VASP, shifted towards our DFT code", "charge": 1, "energy_eV": 5.94}, "HSE06": {"program": "our DFT code", "charge": 1, "energy_eV": 5.85, "by_charge_with_fermi_level_at_valence_band_top_eV": {"+1": 1.07}}, "rev-vdW-DF2": {"program": "VASP, shifted towards our DFT code", "charge": 1, "energy_eV": 6.12}, "agreement": {"on_the_sign": "they agree", "spread_eV": 0.27, "spread_as_percent_of_the_mean_size": 5}}, "explaining_quantities": {"about": "These are for the first supercell, and the charges that came out stable, except those whose energy is only an estimate. Each functional relaxes from the last one's structure, and stops once it's predicted to gain under 8 meV more (16 in r²SCAN, after its first step), so distances may be a few hundredths of an Å off its own minimum, or still the last one's. One k-point can split bonds that should be equal, by as much as 6% for a soft centre in a narrow gap, and so a splitting of that size doesn't show a real distortion. A guest's move off its site may be false too. Orbitals are Kohn–Sham ones at the supercell's one k-point, which misses the band edges, and count from that functional's own valence-band top with no correction for the cell's charge, so they aren't transition levels. The nearest atoms needn't all be bonded.", "host_band_edges_on_r²SCAN's_structure_with_the_mean_potentials_aligned": {"r²SCAN": {"valence_band_top_eV": 0.0, "conduction_band_bottom_eV": 8.57}, "HSE06": {"valence_band_top_eV": -0.89, "conduction_band_bottom_eV": 8.67}}, "host_static_permittivity_in_r²SCAN_principal_values": [6.7, 6.7, 7.5], "r²SCAN": {"moments_and_shares": "within VASP's atomic spheres", "nearest_atoms_of_the_replaced_atom_Å": {"O": [1.64, 1.64, 1.64, 1.65]}, "by_charge": {"+1": {"no_atom_moved_in_this_functional": true, "nearest_atoms_Å": {"O": [2.13, 2.14, 2.14, 2.14]}, "guest_off_its_site_Å": 0.06, "largest_move_of_a_host_atom_Å": 0.54, "the_cell's_moment_μB": 0, "highest_filled_orbital": {"eV": 0.09}, "lowest_empty_orbital": {"eV": 7.05, "percent_on_the_guest": 95}}, "0": {"is_settled": false, "nearest_atoms_Å": {"O": [2.17, 2.2, 2.2, 2.21], "Be": [2.64]}, "guest_off_its_site_Å": 0.15, "largest_move_of_a_host_atom_Å": 0.67, "the_cell's_moment_μB": 1, "moment_on_the_guest_μB": 0.49, "highest_filled_orbital": {"eV": 6.89, "percent_on_the_guest": 68}, "lowest_empty_orbital": {"eV": 7.85, "percent_on_the_guest": 74}}, "-1": {"is_settled": false, "nearest_atoms_Å": {"O": [2.16, 2.16, 2.18, 2.24, 2.64], "Be": [2.54, 2.55]}, "guest_off_its_site_Å": 0.16, "largest_move_of_a_host_atom_Å": 0.6, "the_cell's_moment_μB": 0, "highest_filled_orbital": {"eV": 5.74, "percent_on_the_guest": 30}, "lowest_empty_orbital": {"eV": 7.5, "percent_on_the_guest": 75}}, "-2": {"is_settled": false, "nearest_atoms_Å": {"O": [2.21, 2.22, 2.22, 2.35, 2.62], "Be": [2.45, 2.51, 2.69]}, "guest_off_its_site_Å": 0.32, "largest_move_of_a_host_atom_Å": 0.75, "the_cell's_moment_μB": 1, "moment_on_the_guest_μB": 0.41, "highest_filled_orbital": {"eV": 6.59, "percent_on_the_guest": 61}, "lowest_empty_orbital": {"eV": 8.0, "percent_on_the_guest": 60}}, "-3": {"is_settled": false, "nearest_atoms_Å": {"O": [2.19, 2.21, 2.23, 2.35, 2.72], "Be": [2.44, 2.57, 2.57]}, "guest_off_its_site_Å": 0.32, "largest_move_of_a_host_atom_Å": 0.78, "the_cell's_moment_μB": 0, "highest_filled_orbital": {"eV": 6.14, "percent_on_the_guest": 37}, "lowest_empty_orbital": {"eV": 8.55, "percent_on_the_guest": 53}}}}, "HSE06": {"moments_and_shares": "Hirshfeld's and Voronoi's, in our DFT code", "nearest_atoms_of_the_replaced_atom_Å": {"O": [1.64, 1.64, 1.64, 1.65]}, "by_charge": {"+1": {"is_settled": false, "nearest_atoms_Å": {"O": [2.14, 2.14, 2.14, 2.14]}, "guest_off_its_site_Å": 0.06, "largest_move_of_a_host_atom_Å": 0.55, "the_cell's_moment_μB": 0, "highest_filled_orbital": {"eV": 0.03, "percent_on_the_guest": 8}, "lowest_empty_orbital": {"eV": 8.59, "percent_on_the_guest": 42}}, "0": {"is_settled": false, "nearest_atoms_Å": {"O": [2.18, 2.2, 2.21, 2.21], "Be": [2.67]}, "guest_off_its_site_Å": 0.13, "largest_move_of_a_host_atom_Å": 0.66, "the_cell's_moment_μB": 1, "moment_on_the_guest_μB": 0.5, "highest_filled_orbital": {"eV": 7.31, "percent_on_the_guest": 42}, "lowest_empty_orbital": {"eV": 8.85, "percent_on_the_guest": 41}}, "-1": {"is_settled": false, "nearest_atoms_Å": {"O": [2.14, 2.15, 2.19, 2.24, 2.62], "Be": [2.53, 2.54]}, "guest_off_its_site_Å": 0.19, "largest_move_of_a_host_atom_Å": 0.62, "the_cell's_moment_μB": 0, "highest_filled_orbital": {"eV": 6.07, "percent_on_the_guest": 18}, "lowest_empty_orbital": {"eV": 8.58, "percent_on_the_guest": 38}}, "-2": {"is_settled": false, "nearest_atoms_Å": {"O": [2.19, 2.21, 2.23, 2.36, 2.61], "Be": [2.47, 2.52, 2.68]}, "guest_off_its_site_Å": 0.33, "largest_move_of_a_host_atom_Å": 0.75, "the_cell's_moment_μB": 1, "moment_on_the_guest_μB": 0.45, "highest_filled_orbital": {"eV": 7.11, "percent_on_the_guest": 35}, "lowest_empty_orbital": {"eV": 9.02, "percent_on_the_guest": 31}}, "-3": {"is_settled": false, "nearest_atoms_Å": {"O": [2.21, 2.21, 2.23, 2.36, 2.69], "Be": [2.43, 2.56, 2.58]}, "guest_off_its_site_Å": 0.34, "largest_move_of_a_host_atom_Å": 0.8, "the_cell's_moment_μB": 0, "highest_filled_orbital": {"eV": 6.49, "percent_on_the_guest": 22}, "lowest_empty_orbital": {"eV": 9.61, "percent_on_the_guest": 23}}}}, "DD-RSH-CAM": {"moments_and_shares": "Hirshfeld's and Voronoi's, in our DFT code", "nearest_atoms_of_the_replaced_atom_Å": {"O": [1.64, 1.64, 1.64, 1.65]}, "by_charge": {"+2": {"is_settled": false, "nearest_atoms_Å": {"O": [2.12, 2.12, 2.12, 2.16, 2.65]}, "guest_off_its_site_Å": 0.06, "largest_move_of_a_host_atom_Å": 0.57, "the_cell's_moment_μB": 1, "moment_on_the_guest_μB": 0.09, "highest_filled_orbital": {"eV": -0.28, "percent_on_the_guest": 2}, "lowest_empty_orbital": {"eV": 4.19}}, "+1": {"is_settled": false, "nearest_atoms_Å": {"O": [2.13, 2.14, 2.14, 2.14]}, "guest_off_its_site_Å": 0.06, "largest_move_of_a_host_atom_Å": 0.54, "the_cell's_moment_μB": 0, "highest_filled_orbital": {"eV": -0.05, "percent_on_the_guest": 8}, "lowest_empty_orbital": {"eV": 10.77, "percent_on_the_guest": 42}}, "0": {"is_settled": false, "nearest_atoms_Å": {"O": [2.19, 2.2, 2.2, 2.2, 2.73], "Be": [2.71]}, "guest_off_its_site_Å": 0.1, "largest_move_of_a_host_atom_Å": 0.64, "the_cell's_moment_μB": 1, "moment_on_the_guest_μB": 0.51, "highest_filled_orbital": {"eV": 8.03, "percent_on_the_guest": 43}, "lowest_empty_orbital": {"eV": 11.01, "percent_on_the_guest": 41}}, "-1": {"is_settled": false, "nearest_atoms_Å": {"O": [2.21, 2.22, 2.22, 2.34, 2.56], "Be": [2.58, 2.6, 2.63]}, "guest_off_its_site_Å": 0.24, "largest_move_of_a_host_atom_Å": 0.64, "the_cell's_moment_μB": 2, "moment_on_the_guest_μB": 0.92, "highest_filled_orbital": {"eV": 8.02, "percent_on_the_guest": 38}, "lowest_empty_orbital": {"eV": 11.56, "percent_on_the_guest": 30}}, "-2": {"is_settled": false, "nearest_atoms_Å": {"O": [2.19, 2.21, 2.23, 2.38, 2.61], "Be": [2.48, 2.53, 2.68]}, "guest_off_its_site_Å": 0.35, "largest_move_of_a_host_atom_Å": 0.77, "the_cell's_moment_μB": 1, "moment_on_the_guest_μB": 0.46, "highest_filled_orbital": {"eV": 7.81, "percent_on_the_guest": 36}, "lowest_empty_orbital": {"eV": 11.22, "percent_on_the_guest": 31}}, "-3": {"is_settled": false, "nearest_atoms_Å": {"O": [2.21, 2.22, 2.23, 2.37, 2.69], "Be": [2.44, 2.57, 2.59]}, "guest_off_its_site_Å": 0.34, "largest_move_of_a_host_atom_Å": 0.81, "the_cell's_moment_μB": 0, "highest_filled_orbital": {"eV": 7.27, "percent_on_the_guest": 22}, "lowest_empty_orbital": {"eV": 11.81, "percent_on_the_guest": 22}}, "-5": {"is_settled": false, "nearest_atoms_Å": {"O": [2.21, 2.22, 2.22, 2.35], "Be": [2.49, 2.51, 2.54]}, "guest_off_its_site_Å": 0.2, "largest_move_of_a_host_atom_Å": 1.14, "the_cell's_moment_μB": 0, "highest_filled_orbital": {"eV": 6.65, "percent_on_the_guest": 16}, "lowest_empty_orbital": {"eV": 11.99, "percent_on_the_guest": 4}}}}}, "structure": {"host": {"relaxed_in": "r²SCAN", "relaxed_by": "our DFT code", "cell": {"a": 2.691, "c": 4.371}, "sites": [["Be", "2b", "1/3", "2/3", 0], ["O", "2b", "1/3", "2/3", 0.3777]], "starting_structure": "a measured one from the Crystallography Open Database"}, "defect_in_r²SCAN": {"supercell_vectors_Å": [[6.727, 6.991, 0.0], [-2.691, 9.321, 0.0], [4.036, 2.33, 8.741]], "the_16_nearest_atoms_from_the_guest_by_charge_Å": {"+1": [["O", -0.02, 0.0, 2.13], ["O", -0.02, 2.0, -0.76], ["O", -1.74, -1.0, -0.75], ["O", 1.73, -1.0, -0.77], ["O", -0.01, 0.0, -2.68], ["Be", 1.39, -0.82, 2.3], ["Be", 1.38, 2.46, -0.08], ["Be", 1.42, -2.44, -0.08], ["Be", -0.02, 1.63, 2.3], ["Be", -1.43, -0.81, 2.3], ["Be", 2.83, -0.05, -0.08], ["Be", -2.84, -0.02, -0.08], ["Be", -1.48, -2.44, -0.07], ["Be", -1.39, 2.48, -0.08], ["Be", -1.46, -0.83, -2.33], ["Be", -0.02, 1.68, -2.34]], "0, not settled": [["O", -0.01, -0.09, 2.17], ["O", -0.01, 2.01, -0.87], ["O", -1.77, -1.0, -0.85], ["O", 1.76, -1.0, -0.87], ["Be", -0.01, 1.59, 2.1], ["Be", 1.4, -0.84, 2.23], ["O", -0.01, 0.0, -2.78], ["Be", -1.43, -0.83, 2.23], ["Be", 1.41, -2.42, -0.19], ["Be", 1.36, 2.45, -0.17], ["Be", 2.82, -0.06, -0.17], ["Be", -1.37, 2.47, -0.16], ["Be", -2.83, -0.03, -0.18], ["Be", -1.46, -2.42, -0.19], ["Be", -1.45, -0.83, -2.4], ["Be", 1.44, -0.84, -2.41]], "-1, not settled": [["O", -1.86, -0.98, -0.48], ["O", 1.87, -0.98, -0.48], ["O", 0.0, 2.11, -0.57], ["O", 0.0, 0.03, 2.24], ["Be", -1.23, -0.89, -2.03], ["Be", 1.23, -0.9, -2.04], ["O", 0.0, 0.28, -2.63], ["Be", 1.44, -2.38, 0.16], ["Be", -1.49, -2.38, 0.17], ["Be", -0.01, 1.81, -2.16], ["Be", 1.38, 2.5, 0.13], ["Be", -2.86, 0.04, 0.14], ["Be", -1.36, 2.53, 0.13], ["Be", 2.88, 0.01, 0.15], ["Be", 1.38, -0.76, 2.47], ["Be", -1.4, -0.74, 2.47]], "-2, not settled": [["O", 1.83, -1.15, -0.42], ["O", -1.86, -1.16, -0.31], ["O", 0.0, 2.21, -0.19], ["O", -0.03, -0.03, 2.35], ["Be", -0.09, 1.74, -1.73], ["Be", -1.4, -0.81, -1.92], ["O", 0.1, -0.5, -2.57], ["Be", 1.48, -0.98, -2.02], ["Be", 2.81, -0.14, 0.29], ["Be", -2.82, -0.1, 0.33], ["Be", 1.41, 2.45, 0.37], ["Be", -1.4, 2.47, 0.38], ["Be", 1.43, -2.49, 0.29], ["Be", -2.06, 1.18, -1.66], ["Be", -1.48, -2.49, 0.33], ["O", 2.63, 1.43, -0.2]], "-3, not settled": [["O", 1.83, -1.14, -0.37], ["O", -1.87, -1.13, -0.35], ["O", -0.01, 2.23, -0.15], ["O", -0.02, 0.02, 2.35], ["Be", 0.0, 1.74, -1.71], ["Be", 1.4, -0.85, -1.98], ["Be", -1.43, -0.85, -1.97], ["O", -0.01, -0.61, -2.65], ["Be", 2.8, -0.12, 0.31], ["Be", -2.81, -0.07, 0.32], ["Be", 1.4, 2.47, 0.38], ["Be", 1.42, -2.48, 0.3], ["Be", -2.02, 1.2, -1.67], ["Be", 2.03, 1.18, -1.68], ["Be", -1.41, 2.5, 0.39], ["Be", -1.49, -2.47, 0.31]]}}}, "notes": {"on all the methods": ["Charges from +2 to −5 were calculated, in a supercell of 104 atoms whose images lie 9.7 Å apart. There, at one mean-value k-point, away from Γ, VASP relaxed 78 defect structures with PBEsol, and then, with r²SCAN, the best at each charge that the defect held. A relaxation stops, often at its first step in the second functional, once it is predicted to gain under 4 meV more in the first or 8 meV in the second (16 after its first step), and that gain is counted. One that runs out of steps may have up to 50 meV left. The size correction (after Kumagai and Oba) uses a static permittivity of 6.7 to 7.5 by axis. Of the structures in PBEsol, 44 began from random distortions, at charges of +1, 0, −1, −2 and −3. Where PBEsol left other forms near the best there, the lowest few were relaxed in r²SCAN too. Last, two in PBEsol began from the best structure of a nearby charge. That stage found no clearly lower state that is counted.", "Only the nearest neighbours are listed, so longer bonds may be left out.", "Every value leaves out spin–orbit coupling, which in r²SCAN hardly changes the host's gap.", "The host was relaxed with its symmetry kept. On a coarser k-mesh that both codes took, VASP's gap with the supercell's PAW files differs from our DFT code's in HSE06 by +0.000 eV (+0.0%), and in DD-RSH-CAM by −0.006 eV (−0.1%).", "DD-RSH-CAM's share of exact exchange comes from the electronic permittivity in r²SCAN, and wasn't made self-consistent. Fitted to the screening in the random-phase approximation on r²SCAN's bands, its inverse range is 1.55 Å⁻¹.", "The search can still miss a lower structure. In 91 settled defects of a random sample, twelve further random starting structures at each charge that they held lowered the least energy at some Fermi level by over 0.1 eV in 11, in r²SCAN's first supercell. The median of those falls was 0.4 eV (17% of the gap), and the largest 1.9 eV. Counting unstable charges too, 27 of 424 states fell by over 0.1 eV. This record's values include no such further random structures.", "To scale any error here, 0.1 eV is 1% of this crystal's gap in HSE06. The tests and other runs of ours that the methods' notes cite mostly used earlier builds of the programs."], "on r²SCAN": ["Aligned by the mean electrostatic potential, HSE06's valence-band top lies 0.89 eV below r²SCAN's, and its conduction-band bottom 0.10 eV above r²SCAN's, whose gap is 8.57 eV with the supercell's settings. Unless it is said below, a deep level stays put while those edges move, so its depth changes by that edge's shift.", "With r²SCAN, VASP also relaxed the states that are stable or nearly so in a larger supercell, of 224 atoms whose images lie 12.5 Å apart, and corrected them likewise. That changed their energies by −0.27 eV at +1, −0.27 eV at 0, −0.34 eV at −1, −0.33 eV at −2 and −0.47 eV at −3. The results include those changes, while the structures and the relaxation that follows a capture are the first cell's. Any other charge takes the change of the nearest one that was repeated. Counting from the valence-band top, the first cell alone gave (+1/0) at 7.83 eV; (0/−1) at 8.43 eV; (−1/−2) at 8.65 eV; (−2/−3) at 9.20 eV. Not all of that is settled. A still larger cell might move (−2/−3) and the formation energy by up to as much again, either way.", "At a charge of +1, it has 4 O at 2.14 Å, where Be had 4 O at 1.64 Å. At a charge of 0, with one unpaired electron and 70% of the atoms' spin on one La, it has 4 O at 2.17 to 2.21 Å and 1 Be at 2.64 Å, where Be had 4 O at 1.64 Å and 1 Be at 2.68 Å. At a charge of −1, it has 4 O at 2.16 to 2.24 Å and 2 Be at 2.54 Å, where Be had 4 O at 1.64 Å and 2 Be at 2.68 Å. At a charge of −2, with one unpaired electron and 61% of the atoms' spin on one La, it has 5 O at 2.21 to 2.62 Å and 3 Be at 2.45 to 2.69 Å, where Be had 5 O at 1.64 to 2.72 Å and 2 Be at 2.68 Å, and lies 0.3 Å off the site, and one Be atom has moved 0.7 Å towards the defect's site. At a charge of −3, it has 4 O at 2.19 to 2.35 Å and 3 Be at 2.44 to 2.57 Å, where Be had 4 O at 1.64 Å and 2 Be at 2.68 Å, and lies 0.3 Å off the site, and 2 Be atoms have moved 0.8 Å towards the defect's site.", "The following capture's numbers are only for information, and aren't settled, since the energy of one of its two charges isn't. At a charge of 0 the defect can capture a hole from the valence-band top, which frees 7.83 eV. The atoms then move, by 1.4 amu^½ Å in mass-weighted distance, and give 1.19 eV to phonons, so the emission peaks at 6.64 eV. Of that relaxation, 0.43 eV is the correction for the cell's size, mostly for the ions' polarisation beyond it. The motion and its forces are only those within the cell. By the forces that set off that motion, the phonons' mean energy is 100 meV, and so the Huang–Rhys factor is 12. That makes the band 0.81 eV wide at half its height in the cold, and 0.83 eV at 300 K. The two states' parabolas cross 9.3 eV up, which is the classical barrier to capture without light. Any error in HSE06's gap passes into these energies.", "Where La has a partly filled d or f shell, its levels are less sure, since r²SCAN misplaces such a shell. The spin isn't settled, since in the first supercell, with two unpaired electrons the charge of −1 lies only about 0.01 eV higher than with none.", "At a charge of 0 the electron settles on La, whose empty 4f levels r²SCAN puts too low, so that charge's energy and levels aren't settled. At a charge of −2 the electron settles on La, whose empty 4f levels r²SCAN puts too low, so that charge's energy and levels aren't settled. Whether a charge more negative than 0 is stable isn't known, since that turns on an energy that this method can't give.", "These numbers aren't settled, and are only for information. With the Fermi level at the valence-band top, the formation energy came out at 9.30 eV at a charge of 0, 17.66 eV at −1, 26.32 eV at −2, 35.38 eV at −3, 45.74 eV at −4 and 55.34 eV at −5. Counted from the valence-band top, the runs put the level (+1/0) at 7.83 eV, the level (0/−1) at 8.36 eV, the level (−1/−2) at 8.66 eV and the level (−2/−3) at 9.05 eV.", "O₂ is taken as no richer than at 1000 K and 1 bar, and all else is at 0 K.", "At a charge of +2, where it isn't stable, the last carriers may be the band's own, which only so small a cell holds near the defect. The size correction reaches 2.0 eV in the first supercell, so the energy at a charge of +2 is less sure. HSE06 often makes so wide a gap too narrow, by a few tenths of an eV or, in the widest, by over 2 eV, so levels may lie further from one edge or both than is given, and one just inside the true gap may be missed. The edges' error also passes into the formation energies of charged states, and of those with a shallow or localised carrier.", "The chemical potentials rest on energies at 0 K in r²SCAN, by our DFT code, of the elements, the host and any competing phases, each relaxed within its symmetry and searched for lower magnetic states in small cells. Those phases were picked from lists of known and predicted crystals by earlier calculations and learned potentials' estimates, so one may have been missed. Unmeasured cells that seem to be only the host with a little of the guest weren't counted.", "This La has its usual valence at a charge of +1, so at −2 and −3 the last electrons may be trapped on the host's atoms beside it."], "on HSE06": ["Our DFT code then relaxed the perfect cell and nine of the defect's structures in HSE06, on the same lattice. The perfect cell's atoms hardly moved. The valence-band top and the gap of 9.56 eV are HSE06's by our DFT code for the crystal's own cell, whose atoms were relaxed likewise, but on a k-mesh and with its symmetry kept. That hardly changed the gap.", "The study in r²SCAN has these doubts. At a charge of 0 the electron settles on La, whose empty 4f levels r²SCAN puts too low, so that charge's energy and levels aren't settled. At a charge of −2 the electron settles on La, whose empty 4f levels r²SCAN puts too low, so that charge's energy and levels aren't settled. Whether a charge more negative than 0 is stable isn't known, since that turns on an energy that this method can't give. The hybrid started only from its structures, so a level beside a charge of 0 and −2 isn't settled here either.", "At each structure's end our DFT code searched for a lower electronic state, with the net spin free. The atoms were held in that search, so it can miss a state that is lower only once they have moved. For the states that count it found none more than 0.03 eV lower.", "With r²SCAN, VASP also relaxed the states that are stable or nearly so in a larger supercell, of 224 atoms whose images lie 12.5 Å apart, and corrected them likewise. That changed their energies by −0.27 eV at +1, −0.27 eV at 0, −0.34 eV at −1, −0.33 eV at −2 and −0.47 eV at −3. HSE06 wasn't run in that cell, and its energies at those charges are given the same changes. A still larger cell might move a level by up to as much again, either way. Any other charge takes the change of the nearest one that was repeated.", "As the Fermi level rises through the gap, the defect's charge seems to go from +1 to 0, then −1, then −2, then −3. (+1/0) isn't settled, and came out 7.71 eV above the valence-band top and 1.86 eV below the conduction-band bottom. (0/−1) isn't settled, and came out 8.17 eV above the valence-band top and 1.40 eV below the conduction-band bottom. (−1/−2) isn't settled, and came out 8.49 eV above the valence-band top and 1.08 eV below the conduction-band bottom. (−2/−3) isn't settled, and came out 8.83 eV above the valence-band top and 0.74 eV below the conduction-band bottom.", "Counting from the valence-band top, the study from r²SCAN's energies, in the same gap, has (+1/0) at 7.83 eV; (0/−1) at 8.36 eV; (−1/−2) at 8.66 eV; (−2/−3) at 9.06 eV. Not all of that study's levels are settled.", "At a charge of +1, it has 4 O at 2.14 Å, where Be had 4 O at 1.64 Å. At a charge of 0, with one unpaired electron and 50% of the atoms' spin on one La, it has 4 O at 2.18 to 2.21 Å, where Be had 4 O at 1.64 Å. At a charge of −1, it has 4 O at 2.14 to 2.24 Å and 2 Be at 2.54 Å, where Be had 4 O at 1.64 Å and 2 Be at 2.68 Å. At a charge of −2, with one unpaired electron and 45% of the atoms' spin on one La, it has 5 O at 2.19 to 2.61 Å and 2 Be at 2.47 to 2.52 Å, where Be had 5 O at 1.64 to 2.72 Å and 1 Be at 2.68 Å, and lies 0.3 Å off the site, and one Be atom has moved 0.8 Å towards the defect's site. At a charge of −3, it has 4 O at 2.21 to 2.36 Å and 3 Be at 2.43 to 2.58 Å, where Be had 4 O at 1.64 Å and 2 Be at 2.68 Å, and lies 0.3 Å off the site, and 2 Be atoms have moved 0.8 Å towards the defect's site.", "At a charge of −5 it can rearrange, but the best such structure that was found misses being stable by 0.35 eV where it comes nearest: it has 4 O at 2.20 to 2.34 Å and 3 Be at 2.48 to 2.50 Å, where Be had 4 O at 1.64 Å and 2 Be at 2.68 Å, and one O atom has moved 1.1 Å away from the defect's site.", "The defect's own relaxation in HSE06 gained 0.08 eV at +2, 0.01 eV at +1, 0.01 eV at 0, 0.03 eV at −1, 0.01 eV at −2, 0.02 eV at −3, 0.02 eV at −4 and 0.02 eV at −5.", "The following capture's numbers are only for information, and aren't settled, since its level isn't. At a charge of 0 the defect can capture a hole from the valence-band top, which frees 7.71 eV. The atoms then move, by 1.2 amu^½ Å in mass-weighted distance, and give 1.12 eV to phonons, so the emission peaks at 6.58 eV. Of that relaxation, 0.43 eV is the correction for the cell's size, mostly for the ions' polarisation beyond it. The motion and its forces are only those within the cell. By the forces that set off that motion, the phonons' mean energy is 103 meV, and so the Huang–Rhys factor is 11. That makes the band 0.80 eV wide at half its height in the cold, and 0.82 eV at 300 K. The two states' parabolas cross 9.6 eV up, which is the classical barrier to capture without light. Any error in HSE06's gap passes into these energies.", "Where La has a partly filled d or f shell, its levels are less sure, since its starting structures and spins come from semilocal functionals, and a hybrid too can misplace such a shell.", "HSE06 often makes so wide a gap too narrow, by a few tenths of an eV or, in the widest, by over 2 eV, so levels may lie further from one edge or both than is given, and one just inside the true gap may be missed.", "This La has its usual valence at a charge of +1, so at −2 and −3 the last electrons may be trapped on the host's atoms beside it."], "on DD-RSH-CAM": ["Our DFT code then relaxed the perfect cell and nine of the defect's structures in DD-RSH-CAM, on the same lattice. The perfect cell's atoms hardly moved. The valence-band top and the gap of 11.66 eV are DD-RSH-CAM's by our DFT code for the crystal's own cell, whose atoms were relaxed likewise, but on a k-mesh and with its symmetry kept. That narrowed the gap by 0.01 eV. DD-RSH-CAM's share of exact exchange falls from 100% at short range to 34% at long range, which is the inverse of the crystal's electronic permittivity, and is half way between at 0.3 Å.", "The study in r²SCAN has these doubts. At a charge of 0 the electron settles on La, whose empty 4f levels r²SCAN puts too low, so that charge's energy and levels aren't settled. At a charge of −2 the electron settles on La, whose empty 4f levels r²SCAN puts too low, so that charge's energy and levels aren't settled. Whether a charge more negative than 0 is stable isn't known, since that turns on an energy that this method can't give. The hybrid started only from its structures, so a level beside a charge of 0 and −2 isn't settled here either.", "At each structure's end our DFT code searched for a lower electronic state, with the net spin free. The atoms were held in that search, so it can miss a state that is lower only once they have moved. For the states that count it found none more than 0.03 eV lower.", "With r²SCAN, VASP also relaxed the states that are stable or nearly so in a larger supercell, of 224 atoms whose images lie 12.5 Å apart, and corrected them likewise. That changed their energies by −0.27 eV at +1, −0.27 eV at 0, −0.34 eV at −1, −0.33 eV at −2 and −0.47 eV at −3. DD-RSH-CAM wasn't run in that cell, and its energies at those charges are given the same changes. A still larger cell might move a level by up to as much again, either way. Any other charge takes the change of the nearest one that was repeated.", "As the Fermi level rises through the gap, the defect's charge seems to go from +2 to +1, then 0, then −1, then −2, then −3, then −5. (+2/+1) lies 1.18 eV above the valence-band top and 10.49 eV below the conduction-band bottom. (+1/0) isn't settled, and came out 9.16 eV above the valence-band top and 2.51 eV below the conduction-band bottom. (0/−1) isn't settled, and came out 9.72 eV above the valence-band top and 1.95 eV below the conduction-band bottom. (−1/−2) isn't settled, and came out 9.85 eV above the valence-band top and 1.81 eV below the conduction-band bottom. (−2/−3) isn't settled, and came out 10.32 eV above the valence-band top and 1.34 eV below the conduction-band bottom. (−3/−5) isn't settled, and came out 11.13 eV above the valence-band top and 0.53 eV below the conduction-band bottom. It takes more than one electron at once (negative U), and there the charge −4 lies 0.58 eV higher.", "Counting from the valence-band top, the study from r²SCAN's energies, in HSE06's gap of 9.6 eV, has (+1/0) at 7.83 eV; (0/−1) at 8.36 eV; (−1/−2) at 8.66 eV; (−2/−3) at 9.06 eV. That puts (+1/0) 1.74 eV, (0/−1) 1.20 eV, (−1/−2) 0.91 eV and (−2/−3) 0.51 eV below HSE06's conduction-band bottom. Not all of that study's levels are settled.", "At a charge of +1, it has 4 O at 2.14 Å, where Be had 4 O at 1.64 Å. At a charge of +2, with one unpaired electron and 71% of the atoms' spin on one O, it has 4 O at 2.12 to 2.16 Å, where Be had 4 O at 1.64 Å. At a charge of 0, with one unpaired electron and 51% of the atoms' spin on one La, it has 4 O at 2.20 Å, where Be had 4 O at 1.64 Å. At a charge of −1, with two unpaired electrons and 46% of the atoms' spin on one La, it has 5 O at 2.21 to 2.56 Å and 3 Be at 2.58 to 2.63 Å, where Be had 5 O at 1.64 to 2.72 Å and 3 Be at 2.68 Å. At a charge of −2, with one unpaired electron and 46% of the atoms' spin on one La, it has 5 O at 2.19 to 2.61 Å and 2 Be at 2.48 to 2.53 Å, where Be had 5 O at 1.64 to 2.72 Å and 1 Be at 2.68 Å, and lies 0.3 Å off the site, and one Be atom has moved 0.8 Å towards the defect's site.", "The defect's own relaxation in DD-RSH-CAM gained 0.23 eV at +2, 0.02 eV at +1, 0.03 eV at 0, 0.04 eV at −1, 0.04 eV at −2, 0.06 eV at −3, 0.09 eV at −4 and 0.10 eV at −5.", "The following capture's numbers are only for information, and aren't settled, since its level isn't. At a charge of 0 the defect can capture a hole from the valence-band top, which frees 9.16 eV. The atoms then move, by 1.0 amu^½ Å in mass-weighted distance, and give 1.13 eV to phonons, so the emission peaks at 8.03 eV. Of that relaxation, 0.44 eV is the correction for the cell's size, mostly for the ions' polarisation beyond it. The motion and its forces are only those within the cell. By the forces that set off that motion, the phonons' mean energy is 108 meV, and so the Huang–Rhys factor is 10. That makes the band 0.82 eV wide at half its height in the cold, and 0.83 eV at 300 K. The two states' parabolas cross 14.3 eV up, which is the classical barrier to capture without light. Any error in DD-RSH-CAM's gap passes into these energies.", "Where La has a partly filled d or f shell, its levels are less sure, since its starting structures and spins come from semilocal functionals, and a hybrid too can misplace such a shell. At a charge of −5 the correction for the cell's size is 5.2 eV. It takes the charge as a point, and hasn't been tested here at so high a charge, so what rests on that state is less sure than usual.", "In the study in r²SCAN, the last hole at a charge of +2 is bound hardly more deeply, if at all, than one that traps itself in the perfect crystal, which gains 0.62 eV with its self-interaction avoided. So it may belong or pass to the host, and that charge may not be stable. In our tests on oxides of Zn, Cd or main-group metals, DD-RSH-CAM's gap was usually wider than the measured one, in nine of them by 0.7 eV on average. So this gap may be too wide, and levels may lie nearer one edge or both than is given.", "The search can miss holes that are trapped on separate anions, and the hybrid was given a further start for them only where its notes say so, on one choice of atoms. So a state with several holes may lie lower than any here, by some tenths of an eV or more, which would move or add levels on the valence band's side.", "This La has its usual valence at a charge of +1, so at −2, −3 and −5 the last electrons may be trapped on the host's atoms beside it."]}, "run_times": ["HSE06 single point, with a search for lower states, in our DFT code, 2 runs (104 atoms): 123 to 181 s each on 8 vCPUs (AMD EPYC, Intel Xeon).", "HSE06 relaxation, with a search for lower states, in our DFT code, 10 runs (104 atoms): 61 to 2,026 s each on 8 vCPUs (AMD EPYC, Intel Xeon).", "HSE06 band edges of the host in our DFT code, 2 runs (4 atoms): 5 to 6 s each on 16 vCPUs (AMD EPYC).", "HSE06 relaxation of the host's own cell in our DFT code (4 atoms): 7 s on 8 vCPUs (AMD EPYC).", "DD-RSH-CAM single point, with a search for lower states, in our DFT code, 2 runs (104 atoms): 136 to 230 s each on 8 vCPUs (AMD EPYC, Intel Xeon).", "DD-RSH-CAM relaxation, with a search for lower states, in our DFT code, 10 runs (104 atoms): 119 to 3,085 s each on 8 vCPUs (AMD EPYC, Intel Xeon).", "DD-RSH-CAM band edges of the host in our DFT code (4 atoms): 6 s on 16 vCPUs (AMD EPYC).", "DD-RSH-CAM relaxation of the host's own cell in our DFT code (4 atoms): 14 s on 8 vCPUs (AMD EPYC).", "DD-RSH-CAM band edges of the host in our DFT code (4 atoms): 28 s on 8 vCPUs (Intel Xeon).", "HSE06 single point of a reference in our DFT code, 2 runs (2 to 4 atoms): 10 to 67 s each on 8 vCPUs (AMD EPYC).", "r²SCAN single point, with a search for lower states, in our DFT code, 6 runs (104 atoms): 54 to 99 s each on 8 vCPUs (AMD EPYC, Intel Xeon).", "r²SCAN single point of a reference in our DFT code, 2 runs (2 to 4 atoms): 3 to 5 s each on 8 vCPUs (AMD EPYC).", "G₀W₀ of the host in our DFT code (4 atoms): 12 s on 16 vCPUs (Intel Xeon).", "G₀W₀ of a doped supercell in our DFT code, 3 runs (104 atoms): 31 to 96 s each on 16 vCPUs (AMD EPYC)."]}